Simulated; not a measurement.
{"formula": "ZrSnSe3", "space_group": "Pnma", "property": "Mössbauer parameters", "of": {"nucleus": "119Sn"}, "method": {"name": "r²SCAN+rVV10", "program": "dft", "known_error": "In our tests its isomer shifts missed 27 measured ones by 0.12 mm/s on average, and its splittings were typically a quarter off, and too large for tin(II)."}, "notes": ["The parameters are for atoms at rest. Velocities are for the γ ray of 23.87 keV. The splitting has the sign of eQVzz, for the excited level's tabulated quadrupole moment Q of −132 mb (Stone, IAEA, INDC(NDS)-0833, 2021).", "The isomer shift is against CaSnO₃ or SnO₂, from the density at the nucleus by a straight line that is fitted to the measured shifts of 27 sites. How well it ranks similar crystals hasn't been tested.", "Spin–orbit coupling is left out, which can move the gradients at and beside Sn. In our tests it moved some heavy elements' by next to nothing, and Bi's in Bi₂Se₃ by over half."], "caution": "The crystal's structure or ground state is in some doubt; see the notes after the results.", "structure": {"cell": {"a": 9.707, "b": 3.859, "c": 14.479}, "sites": [["Zr", "4c", 0.159, 0.25, 0.049], ["Sn", "4c", 0.0509, 0.25, 0.6657], ["Se", "4c", 0.0148, 0.25, 0.8898], ["Se", "4c", 0.1705, 0.25, 0.4885], ["Se", "4c", 0.2673, 0.25, 0.2187]], "relaxed_in": "r²SCAN+rVV10", "starting_structure": "a calculated one from the Alexandria database"}, "values": {"sites": {"Sn": {"isomer_shift_mm_per_s": 3.35, "quadrupole_splitting_mm_per_s": 0.88, "Vzz_1e21_V_per_m2": -10.1, "asymmetry": 0.58, "Vzz_axis": "at 47° to its shortest bond (to Se)"}}}, "ground_state": {"method": "r²SCAN+rVV10", "program": "dft", "energy_above_hull_meV_per_atom": 0, "magnetic_order": "none"}, "notes_on_the_results": {"notes": ["By Löwdin's projections, Sn's valence shell holds 1.83 s and 1.78 p electrons, of which the p orbital along the axis of Vzz holds 0.69 electrons, and the two across it 0.55 each on average. These counts move charge from anions to cations, so they compare only between sites with like neighbours, and to about 0.03 electron. In our tests an imbalance of under 0.2 electron followed the gradient poorly. In a few test crystals an s electron was worth about +3.6 mm/s of shift, and a p electron −0.4.", "The remaining notes are on the crystal's structure and ground state.", "At its size, the gap in r²SCAN+rVV10 is typically 20 to 40% too narrow, by our tests, and can be under half the real one."]}, "run_times": {"this_property": ["r²SCAN+rVV10 single point with electric field gradients (20 atoms, 72 k-points): 21 s on 16 vCPUs (AMD EPYC).", "r²SCAN+rVV10 single point (20 atoms, 72 k-points): 26 s on 16 vCPUs (AMD EPYC).", "Together these used 13 vCPU-minutes."]}}